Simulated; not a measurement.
{"formula": "Sr2CaAlO4F", "space_group": "Fmmm", "property": "effective masses", "method": {"name": "r²SCAN without spin–orbit coupling or phonons, as the bare bands' conductivity masses, averaged over each edge's carriers at 300 K", "program": "The DFT code and BoltzTraP2 26.3.1", "known_error": "In our tests against HSE06 with spin–orbit coupling, r²SCAN's mean masses were 8% off for the electrons of 12 semiconductors and 13% off for the holes of nine, which were mostly too light."}, "notes": ["A carrier's mass is the harmonic mean over directions.", "The distance to the next band is the least at one k-point, among the states within 0.1 eV of the edge.", "Coordinates of k are in the reciprocal axes of the conventional cell.", "The remaining notes are on the crystal's structure and ground state.", "The gap in r²SCAN is typically 20 to 30% too narrow, by our tests."], "caution": "Some of these results are doubtful; see the notes after them.", "structure": {"cell": {"a": 9.25, "b": 9.504, "c": 10.973}, "sites": [["Sr", "8f", 0.25, 0.25, 0.25], ["Sr", "8h", 0, 0.1674, 0], ["Ca", "8g", 0.3316, 0, 0], ["Al", "8i", 0, 0, 0.2496], ["O", "16m", 0, 0.1404, 0.3543], ["O", "16n", 0.1475, 0, 0.1455], ["F", "8e", 0.25, 0.25, 0]], "relaxed_in": "r²SCAN", "starting_structure": "a calculated one from the Materials Project"}, "values": {"electron_mass_mₑ": 0.44, "electron_masses_by_direction_mₑ": {"along a": 0.44, "along b": 0.44, "along c": 0.45}, "electron_density_of_states_mass_mₑ": 0.43, "effective_density_of_conduction_states_at_300_K_per_cm3": 7.2e+18, "conduction_bottom_at": "Γ", "distance_to_the_next_conduction_band_eV": 0.7, "hole_mass_mₑ": 2.1, "hole_masses_by_direction_mₑ": {"along c": 1.5, "along a": 2.2, "along b": 3.6}, "hole_density_of_states_mass_mₑ": 4.6, "effective_density_of_valence_states_at_300_K_per_cm3": 2.5e+20, "valence_top_at": "zone-boundary point k = (1, 0, 0)", "distance_to_the_next_valence_band_eV": 0.03}, "ground_state": {"method": "r²SCAN", "program": "dft", "energy_above_hull_meV_per_atom": 15, "magnetic_order": "none"}, "notes_on_the_results": {"notes": ["HSE06 puts the valence top at zone-boundary point k = (0, 1, 0), so the holes' masses may differ from these."]}, "run_times": {"this_property": ["r²SCAN single point with band energies, 5 runs (18 atoms, 4×4×4 k-mesh): from 12 s (bands at 320 k-points) to 26 s (bands at 281 k-points) on 16 vCPUs (AMD EPYC), summing to 87 s.", "r²SCAN single point with band energies (18 atoms, 4×4×4 k-mesh, bands at 4 k-points): 14 s on 4 vCPUs (AMD EPYC).", "BoltzTraP2, band interpolation and Boltzmann transport (18 atoms, 4 bands, 558 irreducible k-points): 18 s on 4 vCPUs (AMD EPYC).", "Together these used 25 vCPU-minutes."]}}